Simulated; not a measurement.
{"formula": "Ag2Zn(SCN)4", "space_group": "C2/c", "property": "orbital make-up of the electronic states", "method": {"name": "r²SCAN, with Löwdin's projections of the states", "program": "our DFT code", "known_error": "In our tests on 61 crystals, our DFT code and VASP agreed within 0.05 eV on a centre and 1 point on a share nine times in ten, but another choice of orbitals often changes a share by 10 to 60% of itself, and typically moves a centre by 0.1 eV, or by 0.3 for an early metal's d and 0.7 for a metal's p."}, "notes": ["Our DFT code projects the states on free atoms' orbitals, made orthogonal by Löwdin's method, and our own script averages over energy, so counts and shares are approximate.", "A shell's centre is the mean energy of the middle 80% of its filled states, over all its element's atoms, and its marks are the means around their 10% and 90% points. Its count includes its share of the bonds, so a formally empty shell has one too.", "What a shell has below the lowest energy that is counted, as in the 2s bands of N, O and F, is left out, so its count can be short.", "In our tests against measurement (in arXiv:1505.05245 and arXiv:2007.11150), r²SCAN put the d states of Zn and Cd 1.6 to 3.2 eV too high.", "Energies are from the valence-band top, and states are counted down to −12 eV, or −17 for Zn 3d. A shell may have gaps between its marks, so its centre is a mean and needn't be a level. Weight in a distant band can pull a mark far out, and the centre too.", "The shares of the highest filled and the lowest empty state are means over any states that are degenerate with them. Those within 0.3 eV can differ, since a flatter band nearby can outweigh that state.", "The remaining notes are on the crystal's structure and ground state.", "r²SCAN puts Cu's and Ag's filled d levels too high, so such a compound's gap is typically 0.6 to 1.1 eV too narrow, and can close."], "caution": "Some of these results are doubtful; see the notes after them.", "structure": {"cell": {"a": 19.701, "b": 7.784, "c": 7.963, "beta": 96.39}, "sites": [["Ag", "8f", 0.2038, 0.0964, 0.2623], ["Zn", "4e", 0, 0.6658, 0.25], ["C", "8f", 0.082, 0.0637, 0.9613], ["C", "8f", 0.1272, 0.4673, 0.1627], ["N", "8f", 0.0447, 0.8245, 0.4173], ["N", "8f", 0.0743, 0.477, 0.6869], ["S", "8f", 0.134, 0.0926, 0.5256], ["S", "8f", 0.201, 0.391, 0.1201]], "relaxed_in": "r²SCAN", "starting_structure": "a measured one from the Crystallography Open Database"}, "values": {"filled_shells": {"Ag 4d": {"electrons_per_atom": 9.9, "centre_eV": -2.48, "lower_mark_eV": -3.7, "upper_mark_eV": -0.8}, "Zn 3d": {"electrons_per_atom": 9.9, "centre_eV": -5.47, "lower_mark_eV": -7.4, "upper_mark_eV": -3.5}, "C 2p": {"electrons_per_atom": 2.1, "centre_eV": -4.45, "lower_mark_eV": -5.9, "upper_mark_eV": -2.9}, "N 2p": {"electrons_per_atom": 3.8, "centre_eV": -4.13, "lower_mark_eV": -7.7, "upper_mark_eV": -0.8}, "S 3p": {"electrons_per_atom": 4.3, "centre_eV": -2.86, "lower_mark_eV": -6.5, "upper_mark_eV": -0.2}}, "shares_within_0.3_eV_of_the_valence_band_top_percent": {"S 3p": 54, "Ag 4d": 25, "N 2p": 17, "C 2p": 1, "the rest": 2}, "shares_within_0.3_eV_of_the_conduction_band_bottom_percent": {"C 2p": 12, "N 2p": 8, "S 3p": 3, "the rest": 76}, "shares_of_the_highest_filled_state_percent": {"S 3p": 57, "Ag 4d": 22, "N 2p": 18, "C 2p": 1, "the rest": 2}, "shares_of_the_lowest_empty_state_percent": {"C 2p": 12, "N 2p": 7, "S 3p": 2, "the rest": 79}}, "ground_state": {"method": "r²SCAN", "program": "our DFT code", "energy_above_hull_meV_per_atom": 253, "magnetic_order": "none"}, "notes_on_the_results": {"notes": ["The rest of the states lies in shells that aren't named, such as most elements' outer s, or in no orbital, as between the atoms. At the conduction-band bottom it is so large that the named shells are a poor description. Most metals' empty p shells aren't projected on, so their neighbours' counts and shares take in part of that weight."]}, "run_times": {"this_property": ["Our DFT code, r²SCAN single point with density of states (30 atoms, 4×4×4 k-mesh, 448-point k-mesh for the density of states): 80 s on 16 vCPUs (AMD EPYC)."]}}